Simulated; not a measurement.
{"formula": "AgHg2InSe4", "space_group": "I-42m", "property": "surface energy and work function", "of": {"face": "(1 1 0)", "terminations": ["AgInSe2, with Hg2Se2 at 2.17 Å beneath it as cut", "Hg2Se2, with AgInSe2 at 2.17 Å beneath it as cut"]}, "method": {"name": "r²SCAN+rVV10 on a slab", "program": "dft", "known_error": "In our r²SCAN tests, work functions were 0.2 eV too low on average and up to 0.7 (37 faces of 16 crystals), and five elements' mean surface energies within 21% of measurement; compounds' are untested."}, "notes": ["The surface stress is rough: in our test on one face of a metal, it went from 0.8 to 1.9 N/m with the mesh and the thickness.", "The cut breaks 3.8 Hg–Se (2.67 Å), 1.9 Ag–Se (2.63 Å) and 1.9 In–Se (2.60 Å) bonds per nm², for the two new faces together.", "The slab's two sides differ, so its energy and stress are their means, and any pair of numbers is in the order of the terminations.", "The slab is bare and stoichiometric. A learned potential (PET-OMat) chose its cut and starting positions, from which r²SCAN+rVV10 relaxed it, with its middle held. A reconstruction may have been missed, and no other thickness was tried.", "The values leave out spin–orbit coupling.", "The remaining notes are on the crystal's structure and ground state.", "r²SCAN+rVV10 puts Cu's and Ag's filled d levels too high, so such a compound's gap is typically 0.6 to 1.1 eV too narrow, and can close."], "caution": "Some of these results are doubtful; see the notes after them.", "values": {"mean_surface_energy_J_per_m2": 0.39, "work_function_eV": null, "mean_tensile_surface_stress_averaged_over_directions_N_per_m": 0.4, "outer_atoms_move_out_from_slab_middle_A": [{"Se": 0.21, "In": -0.59, "Ag": -0.6}, {"Se": {"least": -0.02, "greatest": 0.42}, "Hg": -0.6}]}, "structure": {"cell": {"a": 6.132, "c": 12.042}, "sites": [["Ag", "2a", 0, 0, 0], ["Hg", "4d", 0, 0.5, 0.25], ["In", "2b", 0, 0, 0.5], ["Se", "8i", 0.2482, 0.2482, 0.3787]], "relaxed_in": "r²SCAN+rVV10", "starting_structure": "a calculated one from the Alexandria database", "slab": {"atoms": 24, "thickness_A": 13.0, "surface_cell": {"a": 7.42, "b": 7.42, "gamma": 108.5}}}, "ground_state": {"method": "r²SCAN+rVV10", "program": "dft", "energy_above_hull_meV_per_atom": 13, "magnetic_order": "none"}, "notes_on_the_results": {"notes": ["The crystal has next to no gap, but the slab has one of 0.75 eV, and its Fermi level is taken at the middle of that. So its levels are unreliable, and aren't given as values.", "The atoms of so soft a crystal can stay where the learned potential left them, with forces under the limit, so the outer atoms' moves are unsure.", "Another cut of this face gives 0.41 J/m²."]}, "run_times": {"this_property": ["The learned potential PET-OMat, first guess at the structure, which DFT may not use (8 atoms): 8 s on 4 vCPUs (Intel Xeon).", "The learned potential PET-OMat, screening and relaxations of candidate slabs, 3 runs (at most 112 atoms): from 30 s (1 face) to 5.0 min (13 faces) on 16 vCPUs, summing to 7.0 min.", "r²SCAN+rVV10 relaxation in a fixed cell, 4 runs (cell with vacuum): from 40 s (24 atoms, 36 k-points, 5 steps) to 3.5 min (48 atoms, 18 k-points, 9 steps) on 16 vCPUs (AMD EPYC), summing to 6.5 min.", "r²SCAN+rVV10 single point, 7 runs: from 34 s (8 atoms, 891 k-points) to 1.8 min (48 atoms, 36 k-points, cell with vacuum) on 16 vCPUs, summing to 7.0 min.", "r²SCAN+rVV10 single point with band energies, 3 runs (24 atoms, cell with vacuum): from 54 s (64 k-points, bands at 13 k-points) to 2.1 min (64 k-points, bands at 20 k-points) on 16 vCPUs (AMD EPYC), summing to 4.1 min.", "Together these used 6.6 vCPU-hours.", "These runs were for 4 cuts of its faces together."]}}